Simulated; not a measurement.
{"series": "Knocking Zn, kicked with any ligands of its own, off wurtzite ZnO, along the normal", "what_changes": "the face and its ending, and with them the slab", "about": "These values are gathered from the members' own records, and the series may have further members that aren't given here. A pair of members is compared in the methods that have both. The methods disagree on it if two put it in opposite orders, each by more than any stated margin, and it's otherwise too close to tell if one is within that margin. Signs are counted likewise. A percentage is null where the mean size is within the margin. Agreement between methods doesn't show that they're right.", "quantities": [{"quantity": "the least kick that takes it off, in eV", "methods_and_checks": ["Molecular dynamics in r²SCAN in VASP, on few k-points, with each threshold found to within 3%. Where surfaces are compared, each has one site, chosen for its few bonds to the host, and beside a foreign atom if any is. It needn't be the easiest site. A group's atoms all get the same velocity, and the threshold for a recoil of just one of them could be quite different. A sample was searched again in other functionals. Three thresholds in r²SCAN were checked against electron-beam damage. A threshold's largest part is the energy to free an atom, which was checked by 24 elements' cohesive energies, without zero-point or spin–orbit terms. In r²SCAN those are a mean of 0.36 eV (6%) off, and the differences between elements 0.51 eV (25%), of which 94% have the right sign. The three thresholds meet the marks that were set beforehand, and those differences miss theirs, of 20%. Neither check has a surface of this sort, so it's unchecked."], "members": [{"member": "a rearranged form of fluorinated wurtzite ZnO(10-10), with F: Zn from atom 120, with 5 bonds to F and O", "note": "ZnF₂ leaves. Its own record lists doubts.", "r²SCAN": 4.78}, {"member": "bare wurtzite ZnO(10-10): Zn from atom 112, with 3 bonds to O", "r²SCAN": 9.59}, {"member": "fluorinated wurtzite ZnO(0001), with 5.6 bridging F per nm²: Zn from atom 90, with 5 bonds to F and O", "note": "ZnF₂ leaves. Its own record lists doubts.", "r²SCAN": 5.68}, {"member": "hydroxylated wurtzite ZnO(0001), with 5.6 bridging OH per nm²: Zn from atom 96, with 4 bonds to O", "note": "Zn(OH) leaves. Its own record lists doubts.", "r²SCAN": 12.0}]}, {"quantity": "the frozen removal energy, in eV", "methods_and_checks": ["In VASP, on few k-points. The energy to take the kicked atoms far away with every atom frozen, theirs and the slab's, as single points on the r²SCAN structure. The slab and the free atoms are each neutral, and each the lowest that a few starting spins led to. The other methods start from r²SCAN's electronic states, and only rVV10 has long-range dispersion. Nothing relaxes, so it's more than a desorption energy. It can't be measured."], "members": [{"member": "a rearranged form of fluorinated wurtzite ZnO(10-10), with F: Zn from atom 120, with 5 bonds to F and O", "note": "Its own record lists doubts.", "r²SCAN": 8.92, "r²SCAN+rVV10": 9.13, "PBEsol": 8.31, "RPBE": 6.78, "HSE06": 9.44}, {"member": "bare wurtzite ZnO(10-10): Zn from atom 112, with 3 bonds to O", "r²SCAN": 6.45, "r²SCAN+rVV10": 6.67, "PBEsol": 6.28, "RPBE": 4.79, "HSE06": 6.75}, {"member": "fluorinated wurtzite ZnO(0001), with 5.6 bridging F per nm²: Zn from atom 90, with 5 bonds to F and O", "note": "Its own record lists doubts.", "r²SCAN": 8.28, "r²SCAN+rVV10": 8.51, "PBEsol": 7.77, "RPBE": 6.3, "HSE06": 8.63}, {"member": "hydroxylated wurtzite ZnO(0001), with 5.6 bridging OH per nm²: Zn from atom 96, with 4 bonds to O", "note": "Its own record lists doubts.", "r²SCAN": 7.73, "r²SCAN+rVV10": 7.97, "PBEsol": 7.36, "RPBE": 5.8, "HSE06": 7.97}], "agreement": {"margin": 0.1, "all methods": {"on_each_member's_sign": {"agree": 4, "disagree": 0}, "on_each_pair's_order": {"agree": 6, "disagree": 0}}, "r²SCAN+rVV10 against r²SCAN": {"on_each_member's_sign": {"agree": 4, "disagree": 0}, "on_each_pair's_order": {"agree": 6, "disagree": 0}, "mean_difference": 0.225, "mean_absolute_difference_as_percent_of_the_mean_size": 2.9, "mean_absolute_difference_in_changes_between_members_as_percent_of_their_mean_size": 1.3}, "PBEsol against r²SCAN": {"on_each_member's_sign": {"agree": 4, "disagree": 0}, "on_each_pair's_order": {"agree": 6, "disagree": 0}, "mean_difference": -0.415, "mean_absolute_difference_as_percent_of_the_mean_size": 5.3, "mean_absolute_difference_in_changes_between_members_as_percent_of_their_mean_size": 18.3}, "RPBE against r²SCAN": {"on_each_member's_sign": {"agree": 4, "disagree": 0}, "on_each_pair's_order": {"agree": 6, "disagree": 0}, "mean_difference": -1.93, "mean_absolute_difference_as_percent_of_the_mean_size": 24.6, "mean_absolute_difference_in_changes_between_members_as_percent_of_their_mean_size": 18.7}, "HSE06 against r²SCAN": {"on_each_member's_sign": {"agree": 4, "disagree": 0}, "on_each_pair's_order": {"agree": 6, "disagree": 0}, "mean_difference": 0.353, "mean_absolute_difference_as_percent_of_the_mean_size": 4.5, "mean_absolute_difference_in_changes_between_members_as_percent_of_their_mean_size": 11.2}}}]}